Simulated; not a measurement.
{"formula": "RbYS2", "space_group": "R-3m", "property": "point defect", "of": {"defect": "Zr on Y's site"}, "method": {"name": "DD-RSH-CAM supercell at one k-point, with the atoms held where r²SCAN+rVV10 left them after a search in PBEsol, and corrected for its size", "program": "VASP 6.6.1, with our DFT code for the band gap and the permittivities, and pydefect 0.10.1 for the correction", "known_error": "Seventeen donors' levels were 0.19 eV from measured ones on average, but the six deeper than 0.1 eV were 0.4 off and the worst 1.7."}, "notes": ["Charges from +1 to −3 were calculated, in a supercell of 48 atoms whose images lie 11.4 Å apart. There, at one mean-value k-point, away from Γ, VASP relaxed 18 defect structures with PBEsol, and then, with r²SCAN+rVV10, the best at each charge that the defect held. A relaxation stops, often at its first step in the second functional, once it is predicted to gain under 4 meV more in the first or 8 meV in the second, and that gain is counted. One that runs out of steps may have up to 50 meV left. The size correction (after Kumagai and Oba) uses a static permittivity of 7.2 to 12.4 by axis.", "VASP then ran DD-RSH-CAM on four of the defect's structures and on the perfect cell, with the atoms held. Those are the states that were stable in r²SCAN or might become so, with any other spin that lay lowest in PBEsol but that neither of the two could hold, and the hybrid hasn't tested any other charge. The valence-band top is the perfect cell's highest level, moved by r²SCAN's step from its k-point to the true top, and the gap of 4.1 eV is DD-RSH-CAM's by our DFT code. DD-RSH-CAM's share of exact exchange falls from 100% at short range to 22% at long range, which is the inverse of the crystal's electronic permittivity, and is half way between at 0.4 Å.", "Where Zr has a partly filled d or f shell, its levels are less sure, since its structures and spins come from semilocal functionals, and a hybrid too can misplace such a shell.", "Each charge's spin was chosen at a k-point that splits degenerate levels, and in PBEsol unless another came close there, so a higher one may be the true one. Only the nearest neighbours are listed, so longer bonds may be left out.", "The remaining notes are on the crystal's structure and ground state.", "The gap in r²SCAN+rVV10 is typically 20 to 30% too narrow, by our tests."], "caution": "Some of these results are doubtful; see the notes after them.", "values": {"host_band_gap_eV": 4.07, "stable_charges": [1, 0, -1], "further_charges_may_be_stable": true, "transition_levels": [{"charges": "+1/0", "above_valence_band_eV": 3.22, "below_conduction_band_eV": 0.85}, {"charges": "0/-1", "above_valence_band_eV": 4.03, "below_conduction_band_eV": 0.04}]}, "structure": {"cell": {"a": 4.046, "c": 22.828}, "sites": [["Rb", "3a", 0, 0, 0], ["Y", "3b", 0, 0, 0.5], ["S", "6c", 0, 0, 0.2313]], "relaxed_in": "r²SCAN+rVV10", "starting_structure": "a measured one from the Crystallography Open Database"}, "ground_state": {"method": "r²SCAN+rVV10", "program": "our DFT code", "energy_above_hull_meV_per_atom": 0, "magnetic_order": "none"}, "notes_on_the_results": {"notes": ["As the Fermi level rises through the gap, the defect's charge goes from +1 to 0, then −1. (+1/0) lies 3.22 eV above the valence-band top and 0.85 eV below the conduction-band bottom. (0/−1) lies 4.03 eV above the valence-band top and 0.04 eV below the conduction-band bottom.", "Counting from the valence-band top, the study from r²SCAN+rVV10's energies, in HSE06's gap of 3.3 eV, has (+1/0) at 2.51 eV. That puts (+1/0) 0.76 eV below HSE06's conduction-band bottom. That study's energy at a charge of 0 isn't plain r²SCAN's, whose self-interaction tends to spread a carrier. The trapped electron's energy is taken from its orbital, as calculated in the same structure without that carrier.", "At a charge of +1, it has 6 S at 2.62 Å, where Y had 6 S at 2.76 Å. At a charge of 0, with one unpaired electron and 85% of the atoms' spin on one Zr, it has 6 S at 2.64 to 2.69 Å, where Y had 6 S at 2.76 Å. At a charge of −1, with two unpaired electrons and 68% of the atoms' spin on one Zr, it has 6 S at 2.69 to 2.72 Å, where Y had 6 S at 2.76 Å.", "With self-interaction taken out, the study in r²SCAN traps an electron 0.76 eV from the conduction-band bottom, at a charge of 0. Methods can differ by half an eV or more on such a carrier, even on one structure.", "No starting structure put a second electron into the first one's distortion, so a state with two may lie lower than any here, which would deepen its level or add one.", "The level (0/−1) lies so near the conduction-band bottom that the charge −1 may not be stable."]}, "run_times": {"this_property": ["Our DFT code, r²SCAN DFPT permittivity and Born charges with their ground state (4 atoms, 100 k-points, further k-points of its own for the field's response): 15 s on 4 vCPUs (AMD EPYC).", "Our DFT code, RPA@r²SCAN dielectric matrix at one q-point with its ground state (4 atoms, 4 k-points, 968 empty bands, 150 eV screening cutoff): 8 s on 16 vCPUs (Intel Xeon).", "Our DFT code, DD-RSH-CAM single point (4 atoms, 100 k-points): 9 s on 16 vCPUs (AMD EPYC).", "Our DFT code, r²SCAN single point, 2 runs (4 atoms): 4 s (100 k-points) and 6 s (392 k-points) on 4 vCPUs (AMD EPYC).", "Our DFT code, r²SCAN single point with band energies, 2 runs (4 atoms, 100 k-points): 4 s (bands at 8 k-points) and 6 s (bands at 68 k-points) on 4 vCPUs (AMD EPYC).", "Our DFT code, HSE06 single point (4 atoms, 100 k-points): 10 s on 16 vCPUs (AMD EPYC).", "Our DFT code, r²SCAN single point with band energies (4 atoms, 196 k-points, bands at 4 k-points): 5 s on 4 vCPUs (AMD EPYC).", "Our DFT code, r²SCAN DFPT Γ-point phonons, permittivity and Born charges with their ground state (4 atoms, 100 k-points, further k-points of its own for the field's response): 23 s on 4 vCPUs (AMD EPYC).", "pydefect, finite-size charge corrections, 28 runs: 2 to 3 s each on 4 vCPUs, summing to 58 s.", "Its runs, timed or not, include those on the perfect crystal, and the semilocal search for the defect's structures."]}}